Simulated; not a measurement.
{"formula": "K2OsNCl5", "space_group": "Pnma", "property": "orbital make-up of the electronic states", "method": {"name": "r²SCAN, with Löwdin's projections of the states", "program": "our DFT code", "known_error": "In our tests on 61 crystals, our DFT code and VASP agreed within 0.05 eV on a centre and 1 point on a share nine times in ten, but another choice of orbitals often changes a share by 10 to 60% of itself, and typically moves a centre by 0.1 eV, or by 0.3 for an early metal's d and 0.7 for a metal's p."}, "notes": ["Our DFT code projects the states on free atoms' orbitals, made orthogonal by Löwdin's method, and our own script averages over energy, so counts and shares are approximate.", "A shell's centre is the mean energy of the middle 80% of its filled states, over all its element's atoms, and its marks are the means around their 10% and 90% points. Its count includes its share of the bonds, so a formally empty shell has one too.", "What a shell has below the lowest energy that is counted, as in the 2s bands of N, O and F, is left out, so its count can be short.", "Energies are from the valence-band top, and states are counted down to −12 eV, or −17 for K 3p. A shell may have gaps between its marks, so its centre is a mean and needn't be a level. Weight in a distant band can pull a mark far out, and the centre too.", "The shares of the highest filled and the lowest empty state are means over any states that are degenerate with them. Those within 0.3 eV can differ, since a flatter band nearby can outweigh that state.", "The rest of the states lies in shells that aren't named, such as most elements' outer s, or in no orbital, as between the atoms. Most metals' empty p shells aren't projected on, so their neighbours' counts and shares take in part of that weight.", "These states are calculated without spin–orbit coupling, which would split Os 5d.", "The remaining notes are on the crystal's structure and ground state.", "The gap of a halide in r²SCAN is typically 25 to 35% too narrow, by our tests."], "structure": {"cell": {"a": 13.258, "b": 9.89, "c": 6.854}, "sites": [["K", "8d", 0.1471, 0.001, 0.1644], ["Os", "4c", 0.4106, 0.25, 0.164], ["N", "4c", 0.0051, 0.25, 0.4873], ["Cl", "4c", 0.0005, 0.25, 0.0373], ["Cl", "4c", 0.2511, 0.25, 0.4], ["Cl", "4c", 0.2814, 0.25, 0.9246], ["Cl", "8d", 0.1048, 0.5119, 0.6888]], "relaxed_in": "r²SCAN", "starting_structure": "a measured one from the Crystallography Open Database"}, "values": {"filled_shells": {"K 3p": {"electrons_per_atom": 6.0, "centre_eV": -12.37, "lower_mark_eV": -12.4, "upper_mark_eV": -12.3}, "Os 5d": {"electrons_per_atom": 5.7, "centre_eV": -4.0, "lower_mark_eV": -5.3, "upper_mark_eV": -0.1}, "N 2p": {"electrons_per_atom": 3.3, "centre_eV": -4.04, "lower_mark_eV": -5.2, "upper_mark_eV": -1.7}, "Cl 3p": {"electrons_per_atom": 5.5, "centre_eV": -2.39, "lower_mark_eV": -4.6, "upper_mark_eV": -1.0}}, "shares_within_0.3_eV_of_the_valence_band_top_percent": {"Os 5d": 60, "Cl 3p": 38, "the rest": 2}, "shares_within_0.3_eV_of_the_conduction_band_bottom_percent": {"N 2p": 46, "Os 5d": 43, "Cl 3p": 7, "the rest": 4}, "shares_of_the_highest_filled_state_percent": {"Os 5d": 59, "Cl 3p": 40, "the rest": 1}, "shares_of_the_lowest_empty_state_percent": {"N 2p": 49, "Os 5d": 43, "Cl 3p": 4, "the rest": 4}}, "ground_state": {"method": "r²SCAN", "program": "our DFT code", "energy_above_hull_meV_per_atom": 79, "magnetic_order": "none"}, "notes_on_the_results": {"notes": ["The highest energy at which K 3p holds most of the states is −12.22 eV, and the next band begins 6.60 eV above that."]}, "run_times": {"this_property": ["Our DFT code, r²SCAN single point with density of states (36 atoms, 36 k-points, 240-point k-mesh for the density of states): 90 s on 16 vCPUs (AMD EPYC)."]}}